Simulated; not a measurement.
{"formula": "Li8Mn2Pa2O11", "space_group": "P1", "property": "electric field gradients and quadrupole couplings", "method": {"name": "r²SCAN+U (U = 1.7 eV on Mn)", "program": "dft", "known_error": "In our tests on 74 crystals, none a known magnet or with a U, 83 quadrupole couplings lay typically 10% from the measured ones, but small ones can be far off, and in four salts with nearly degenerate d orbitals Fe's Mössbauer splittings were mostly 1.6 to 3 times too large."}, "notes": ["The gradients are for atoms at rest. Vzz is the tensor's principal value of largest size. A coupling is the size of eQVzz/h, for the isotope's tabulated quadrupole moment Q (Stone, IAEA, INDC(NDS)-0833, 2021). A site's number counts its element's sites in the structure's order.", "Spin–orbit coupling is left out, which can move the gradients at and beside Pa. In our tests it moved some heavy elements' by next to nothing, and Bi's in Bi₂Se₃ by over half.", "The gradients are those of the magnetic state, whose order, uneven filling of the orbitals or slight distortion can give a site a gradient or an asymmetry that the structure's symmetry forbids. Where it makes a site's atoms differ, the largest is given. An NQR line leaves out the hyperfine field of that order, which would split it.", "The remaining notes are on the crystal's structure and ground state.", "Few compounds of Pa have been made, so a missing competing phase is likelier than usual.", "In our tests on oxides of divalent Mn or Ni, the gap in r²SCAN with a U was mostly too narrow, by up to 1.8 eV.", "r²SCAN+U can choose the wrong magnetic order, or give one to a crystal that really has none."], "caution": "Some of these results are doubtful; see the notes after them.", "values": {"sites": {"Li1": {"Vzz_1e21_V_per_m2": 0.074, "asymmetry": 0.19, "isotope": "7Li", "quadrupole_coupling_size_MHz": 0.072, "highest_NQR_line_MHz": 0.036}, "Li2": {"Vzz_1e21_V_per_m2": 0.183, "asymmetry": 0.9, "isotope": "7Li", "quadrupole_coupling_size_MHz": 0.177, "highest_NQR_line_MHz": 0.1}, "Li3": {"Vzz_1e21_V_per_m2": 0.29, "asymmetry": 0.73, "isotope": "7Li", "quadrupole_coupling_size_MHz": 0.278, "highest_NQR_line_MHz": 0.151}, "Li4": {"Vzz_1e21_V_per_m2": 0.141, "asymmetry": 0.28, "isotope": "7Li", "quadrupole_coupling_size_MHz": 0.137, "highest_NQR_line_MHz": 0.069}, "Li5": {"Vzz_1e21_V_per_m2": -0.21, "asymmetry": 0.08, "isotope": "7Li", "quadrupole_coupling_size_MHz": 0.198, "highest_NQR_line_MHz": 0.099}, "Li6": {"Vzz_1e21_V_per_m2": -0.126, "asymmetry": 0.98, "isotope": "7Li", "quadrupole_coupling_size_MHz": 0.122, "highest_NQR_line_MHz": 0.07}, "Li7": {"Vzz_1e21_V_per_m2": -0.157, "asymmetry": 0.64, "isotope": "7Li", "quadrupole_coupling_size_MHz": 0.152, "highest_NQR_line_MHz": 0.081}, "Li8": {"Vzz_1e21_V_per_m2": -0.166, "asymmetry": 0.48, "isotope": "7Li", "quadrupole_coupling_size_MHz": 0.161, "highest_NQR_line_MHz": 0.083}, "Mn1": {"Vzz_1e21_V_per_m2": 1.37, "asymmetry": 0.86, "Vzz_axis": "at 40° to its shortest bond (to O)", "isotope": "55Mn", "quadrupole_coupling_size_MHz": 10.9, "highest_NQR_line_MHz": 2.96}, "Mn2": {"Vzz_1e21_V_per_m2": 6.35, "asymmetry": 0.81, "Vzz_axis": "at 89° to its shortest bond (to O)", "isotope": "55Mn", "quadrupole_coupling_size_MHz": 50.7, "highest_NQR_line_MHz": 13.8}, "Pa1": {"Vzz_1e21_V_per_m2": null}, "Pa2": {"Vzz_1e21_V_per_m2": null}, "O1": {"Vzz_1e21_V_per_m2": -2.76, "asymmetry": 0.64, "isotope": "17O", "quadrupole_coupling_size_MHz": 1.71, "highest_NQR_line_MHz": 0.48}, "O2": {"Vzz_1e21_V_per_m2": 1.93, "asymmetry": 0.48, "isotope": "17O", "quadrupole_coupling_size_MHz": 1.2, "highest_NQR_line_MHz": 0.345}, "O3": {"Vzz_1e21_V_per_m2": 1.98, "asymmetry": 0.88, "isotope": "17O", "quadrupole_coupling_size_MHz": 1.22, "highest_NQR_line_MHz": 0.33}, "O4": {"Vzz_1e21_V_per_m2": 1.94, "asymmetry": 0.28, "isotope": "17O", "quadrupole_coupling_size_MHz": 1.2, "highest_NQR_line_MHz": 0.355}, "O5": {"Vzz_1e21_V_per_m2": 3.04, "asymmetry": 0.38, "isotope": "17O", "quadrupole_coupling_size_MHz": 1.88, "highest_NQR_line_MHz": 0.549}, "O6": {"Vzz_1e21_V_per_m2": 2.97, "asymmetry": 0.49, "isotope": "17O", "quadrupole_coupling_size_MHz": 1.84, "highest_NQR_line_MHz": 0.529}, "O7": {"Vzz_1e21_V_per_m2": 2.57, "asymmetry": 0.4, "isotope": "17O", "quadrupole_coupling_size_MHz": 1.59, "highest_NQR_line_MHz": 0.463}, "O8": {"Vzz_1e21_V_per_m2": 2.39, "asymmetry": 0.79, "isotope": "17O", "quadrupole_coupling_size_MHz": 1.48, "highest_NQR_line_MHz": 0.405}, "O9": {"Vzz_1e21_V_per_m2": -2.37, "asymmetry": 0.7, "isotope": "17O", "quadrupole_coupling_size_MHz": 1.47, "highest_NQR_line_MHz": 0.408}, "O10": {"Vzz_1e21_V_per_m2": 2.53, "asymmetry": 0.25, "isotope": "17O", "quadrupole_coupling_size_MHz": 1.56, "highest_NQR_line_MHz": 0.464}, "O11": {"Vzz_1e21_V_per_m2": 1.86, "asymmetry": 0.38, "isotope": "17O", "quadrupole_coupling_size_MHz": 1.15, "highest_NQR_line_MHz": 0.335}}}, "structure": {"cell": {"a": 5.168, "b": 5.59, "c": 9.254, "alpha": 94.81, "beta": 104.02, "gamma": 97.01}, "sites": [["Li", "1a", 0, 0, 0], ["Li", "1a", -0.0286, 0.4544, 0.5284], ["Li", "1a", 0.4223, 0.6643, 0.4683], ["Li", "1a", 0.4808, 0.8353, 0.046], ["Li", "1a", 0.4813, 0.2487, 0.9118], ["Li", "1a", 0.4943, 0.1492, 0.2744], ["Li", "1a", 0.4879, 0.6653, 0.7848], ["Li", "1a", 0.5166, 0.2915, 0.5939], ["Mn", "1a", -0.0171, 0.4914, 0.8334], ["Mn", "1a", 0.0092, 0.0309, 0.3265], ["Pa", "1a", 0.0055, 0.504, 0.1722], ["Pa", "1a", 0.9715, 0.974, 0.6577], ["O", "1a", 0.0892, 0.7693, 0.4668], ["O", "1a", 0.2059, 0.3531, 0.0284], ["O", "1a", 0.2227, 0.8511, 0.8544], ["O", "1a", 0.2232, 0.3369, 0.698], ["O", "1a", 0.2425, 0.8495, 0.1901], ["O", "1a", 0.2642, 0.3555, 0.3544], ["O", "1a", 0.7089, 0.6242, 0.6374], ["O", "1a", 0.7478, 0.1316, 0.467], ["O", "1a", 0.7337, 0.133, 0.7834], ["O", "1a", 0.7359, 0.6156, 0.9822], ["O", "1a", 0.7551, 0.1463, 0.1417]], "relaxed_in": "r²SCAN+U (U = 1.7 eV on Mn)", "starting_structure": "a calculated one from the Open Quantum Materials Database"}, "ground_state": {"method": "r²SCAN+U", "program": "dft", "energy_above_hull_meV_per_atom": 68, "magnetic_order": "ferrimagnetic"}, "notes_on_the_results": {"notes": ["In 10²¹ V/m², Vzz comes out as +90.1 (asymmetry 0.31) at Pa1 and +48.9 (asymmetry 0.24) at Pa2. That isn't given as a value, since the f shell may be partly filled, and this calculation can't be relied on for which of its orbitals are filled.", "By Löwdin's projections, Mn1's d orbitals hold 5.26 electrons, and dxy + dx²−y² − (dxz + dyz)/2 − dz² is +0.02, with z along the axis of Vzz; Mn2's d orbitals hold 5.26 electrons, and dxy + dx²−y² − (dxz + dyz)/2 − dz² is +0.08, with z along the axis of Vzz. These counts move charge from anions to cations, so they compare only between sites with like neighbours, and to about 0.03 electron. A positive imbalance makes Vzz more positive, but uneven p orbitals, which aren't counted, often outweigh it.", "Where the asymmetry is near 1, Vzz's sign and axis say little."]}, "run_times": {"this_property": ["r²SCAN+U single point with electric field gradients (23 atoms, 160 k-points, spin-polarised): 2.3 min on 16 vCPUs (Intel Xeon).", "r²SCAN+U single point (23 atoms, 160 k-points, spin-polarised): 2.1 min on 16 vCPUs (Intel Xeon).", "Together these used 70 vCPU-minutes."]}}